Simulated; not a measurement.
{"step": "Ru(CH2CHCHCH2)(PhEt)* → Ru(CH2CHCCH2)(PhEt)* + H*", "covered_by": "O*, 10 in the cell, or 5.9 a nm²", "abbreviations": {"PhEt": "ethylbenzene, C8H10"}, "face": "Ru(10-15)", "about": "Part of a network of reactions for the thermal atomic layer deposition of Ru on itself. The slab was cut from the crystal at rev-vdW-DF2's lattice (a = 2.711, c = 4.276 Å), and is 7.2 Å thick, with its lowest 50% of atoms held. It has narrow (0001) terraces, between steps of both close-packed sorts. In rev-vdW-DF2's tests of this slab with Cl, CO and an adatom, a finer k-mesh than the energies' moved an energy of adsorption by up to 0.01 eV (0.6%), a wider cell (where the site was the same) by 0.01 eV (0.6%), and more held layers by 0.13 eV (7.0%), where the percentages are of those energies' mean size.", "method": "Plane-wave PAW DFT in our DFT code. rev-vdW-DF2 made the structures and vibrations, from starts that learned potentials proposed, and r²SCAN+rVV10, optB88-vdW and RPBE are single points on those structures. optB88-vdW is close kin to rev-vdW-DF2, so their agreement shows little. RPBE has no dispersion, so it binds large fragments too weakly, to the slab and to each other. A star marks what is adsorbed. Energies are electronic, with no zero-point energy unless they say so. PET-MAD ran with D3 dispersion. The slab is Ru100, with its lowest 50 atoms held, in a cell of 1.69 nm² by 25 Å, with a dipole correction. Its k-mesh is 2×2 shifted for structures and 2×2 shifted for energies, which are extrapolated from a Gaussian smearing of 0.2 eV. Each energy had a search for lower electronic states. rev-vdW-DF2's also tested for a magnet, and the other methods have spin only where it found one. In a bond or a structure the slab's atoms are marked (s) and the layer's (l), and z is from the slab's highest atom under the layer alone. Atoms count as bonded within 1.22 times the sum of their covalent radii plus 0.1 Å, and hollows of different stacking aren't told apart. Wavenumbers are with the slab held still, so by the reduced mass the stretch of a bond to one of its atoms is too low, by up to about half where that atom is much the lighter. The layer is held still too, so the stretch of a heavy atom's bond to one of its light atoms can be several times too low. The layer's copies are spectators, and whatever the equation names is added to them. Every structure has that same count, which stay whole on the slab but are arranged anew, and its energy is taken against the layer alone, as its own search arranged it, which needn't be the lowest way. What is added can squeeze the spectators into the rest of a small cell, which can cost more than on a wide face at this coverage. Only a metal atom that is added, bare or in a complex, may bond to spectators, and not if one of its ligands is their like. Any other bond to one counts as another species, and so as another step. Whether such a layer would form, or last at a process's temperature, isn't tested here. Each reactant and product is at its lowest found, in a cell of its own with the whole layer. But Ru(CH2CHCHCH2)(PhEt)* was sought by landing the free molecule, so a lower form may lie behind a barrier. A path may pass through such a form, and the values still count from the given one.", "the_layer_alone_in_rev-vdW-DF2": {"copies_by_their_bonds": {"O to 3 Ru": 8, "O to 2 Ru": 2}}, "search": "The learned potential PET-MAD began 18 scans and 40 guesses with the bonds half made, tried tops in 64 further arrangements of the spectators, and refined the lowest. DFT tried 2 of its lowest paths, and a lower one may exist. Moves between sites, of the spectators too, are taken to be faster than the step.", "known_errors": ["Against 15 barriers of small molecules on Ru, Rh, Ir and NiAl, derived from measurements (three are those of functionals that match molecular beams, one of them RPBE), the mean absolute error was 0.41 eV (46% of the mean size) in rev-vdW-DF2, 0.50 (55%) in r²SCAN+rVV10, 0.35 (39%) in optB88-vdW and 0.16 (18%) in RPBE. On average rev-vdW-DF2 put the 7 from the gas 0.56 eV (77%) too low, the 5 splittings on the surface 0.29 eV (31%) too low and the 3 recombinations 0.28 eV (22%) too high. In rev-vdW-DF2, 29 differences between them of over 0.2 eV (0.87 on average) were 58% off, and 86% had the right sign. So rev-vdW-DF2 missed our pass mark (0.2 eV and 25%, with differences under 50% off and 85% right in sign). RPBE met it. Trends between faces are barely tested. No measured case had a halogen, a precursor or a large ligand, or was on Mo or a silicide.", "In all 26 whole reactions that were checked against tabulated enthalpies (of metal halides, carbonyls and RuO₄), all four methods put the way from the gaseous precursor to the film too far uphill, by a mean 1.6 to 1.9 eV a molecule (47% to 57% of the mean size). Their spread doesn't show this error, and how it's shared among the steps is unknown.", "That check is of clean faces. Among spectators only two values were checked, water's binding among O on Ru and CO's barrier to burning among O on Rh (with 0.44 of a layer, against the measured 0.5), and the mean absolute error was 0.18 eV (20% of the mean size) in rev-vdW-DF2, 0.33 (37%) in r²SCAN+rVV10, 0.18 (21%) in optB88-vdW and 0.27 (30%) in RPBE. These are too few for a pass.", "A lower arrangement may exist. A fragment that is no step's reactant has seldom had such a start.", "Of 161 random states and tops on covered faces, a search twice as long from another seed found one lower by over 0.1 eV for 29 (18%), by 1.12 eV at most, and only a higher one for 25. It found one for 1 of the 2 that had none.", "In 14 random cases with no spin in the narrower cells, VASP's r²SCAN+rVV10 gave the saddles' heights over their two ends within 0.008 eV of this program's on average (1.0% of their mean size), and 0.04 eV at worst."], "outcome": "The top is a saddle that was converged on DFT's forces, with a negative curvature along its mode. DFT relaxations from its two sides gave the structures before and after it. Those could stop at 0.05 eV/Å, so either may be a shelf and no true minimum.", "top_above_the_reactants_eV": {"covered": {"rev-vdW-DF2": 0.79, "r²SCAN+rVV10": 0.65, "optB88-vdW": 0.9}}, "top_above_the_free_molecule_eV": {"covered": {"rev-vdW-DF2": -2.16, "r²SCAN+rVV10": -2.67, "optB88-vdW": -2.08, "RPBE": 1.11, "range": "3.78 eV, 189% of their mean size (0.59 eV without RPBE)", "signs": "differ, but only by RPBE's"}, "clean": {"rev-vdW-DF2": -4.59, "r²SCAN+rVV10": -5.13, "optB88-vdW": -4.37, "RPBE": -1.72}}, "rise_of_the_top_from_the_clean_face_eV": {"rev-vdW-DF2": 2.43, "r²SCAN+rVV10": 2.46, "optB88-vdW": 2.3, "RPBE": 2.83, "range": "0.53 eV, 21% of their mean size (0.16 eV without RPBE)", "signs": "agree"}, "entrance": "PET-MAD pressed the molecule through the layer onto the slab and lifted it off in several ways, and DFT relaxed only the highest point of the lowest one or two, with the height of its centre held and springs that keep its bonds from stretching far, which can raise it. A point whose layer then moved by over 0.8 Å is passed over, so the easiest way in may be lower. It lay 2.4 Å from the slab, and at -0.75 eV against the free molecule in rev-vdW-DF2. So no clear barrier over the gas was seen, but the potential may hide one further in.", "rates": {"about": "By transition-state theory, at kT/h over the highest in free energy of the top and the two sides, with no tunnelling, diffusion or count of equivalent paths. Where two fragments meet, a constant is per site, and is to be multiplied by both coverages. The adsorbate's atoms vibrate harmonically on a rigid slab, with imaginary modes and those under 50 cm⁻¹ raised to that, which understates the entropy of what is loosely bound. They leave out the layer's own vibrations and the entropy of its arrangements. The products apart have no energy here, so no rise to them is counted.", "°C": [200, 300, 400], "forward": {"rev-vdW-DF2_zero_point_change_to_the_top_eV": -0.17, "rev-vdW-DF2_prefactor_over_the_top_at_300_°C_per_s": "4.8e+12", "log10_rate_constant_per_s": {"rev-vdW-DF2": [6.0, 7.3, 8.1], "r²SCAN+rVV10": [7.6, 8.5, 9.2], "optB88-vdW": [4.9, 6.3, 7.3], "RPBE": [2.2, 4.1, 5.4], "range": [5.4, 4.4, 3.8], "range_without_RPBE": [2.7, 2.2, 1.9]}}, "from_the_gas": {"about": "Of an ideal gas that is trapped at every collision, and then either leaves or takes this step, on 15 sites a nm². It assumes a free way to where the path begins, which may be a ready hole in the layer, so the real chance may be orders of magnitude lower.", "collisions_per_site_and_s_at_10_Pa": [5000.0, 4500.0, 4200.0], "log10_chance_per_collision_if_the_way_in_is_free": {"rev-vdW-DF2": [0.0, 0.0, 0.0], "r²SCAN+rVV10": [0.0, 0.0, 0.0], "optB88-vdW": [0.0, 0.0, 0.0], "RPBE": [-15.3, -13.5, -12.2], "range": [15.3, 13.5, 12.2], "range_without_RPBE": [0.0, 0.0, 0.0]}}}, "in_rev-vdW-DF2": {"apart": {"Ru(CH2CHCHCH2)(PhEt)*": "Ru to 5 Ru; C to 2 Ru (×2); C to 1 Ru (×3)"}, "along_the_path": {"before": {"eV_against_the_top_on_the_structures_mesh": -0.62, "parting_C7–H8_Å": 1.1, "bonded": "Ru to 5 Ru; C to 1 Ru (×3); C to 2 Ru (×2)"}, "top": {"eV_against_the_top_on_the_structures_mesh": 0.0, "parting_C7–H8_Å": 1.63, "bonded": "Ru to 5 Ru; C to 1 Ru (×3); C to 2 Ru (×2); H to 1 Ru"}, "after": {"eV_against_the_top_on_the_structures_mesh": -0.28, "parting_C7–H8_Å": 2.44, "bonded": "Ru to 5 Ru; C to 1 Ru (×3); C to 2 Ru (×2); H to 1 Ru"}}, "at_the_top": {"bonds_to_the_slab_Å": {"Ru1–Ru(s)": [2.66, 2.66, 2.68, 2.7, 2.77], "C2–Ru(s)": [2.27], "C5–Ru(s)": [2.12], "C7–Ru(s)": [2.11, 2.14], "H8–Ru(s)": [1.66], "C22–Ru(s)": [2.2, 2.49], "C24–Ru(s)": [2.23]}, "own_bonds_Å": {"C2–C5": 1.43, "C5–C7": 1.46, "Ru1–C9": 2.22, "C7–C9": 1.47, "C12–C16": 1.53, "Ru1–C19": 2.22, "C16–C19": 1.5, "Ru1–C20": 2.3, "C19–C20": 1.43, "C20–C22": 1.48, "C22–C24": 1.44, "C24–C26": 1.42, "Ru1–C28": 2.32, "C19–C28": 1.43, "C26–C28": 1.42}, "bader_charge_e": -0.39, "bader_charges_e": {"Ru1": 0.31, "C2": -0.17, "C5": -0.09, "C7": -0.24, "C9": -0.14, "C12": 0.03, "C16": 0.07, "C19": -0.06, "C20": -0.1, "C22": -0.16, "C24": -0.1, "C26": -0.03, "C28": -0.08}, "work_function_eV": {"the_layer_alone": 5.87, "with_it": 4.63}, "wavenumbers_cm-1": "795i 33 64 83 90 106 116 139 150 163 179 196 209 211 254 272 308 310 340 356 389 407 440 470 509 527 546 568 588 639 702 717 728 760 767 822 834 844 858 893 901 914 920 933 955 968 994 1008 1019 1036 1057 1090 1135 1157 1163 1216 1222 1258 1277 1297 1310 1334 1360 1365 1401 1420 1421 1443 1445 1449 1462 1841 2634 2678 2919 2926 2945 2966 2972 2999 3011 3021 3030 3080 3088 3088 3097", "to_the_nearest_spectators_Å": ["H17–O(l) 2.62", "H23–O(l) 2.79", "H23–O(l) 2.83"]}}, "notes_on_the_results": {"doubts": ["Ru(CH2CHCHCH2)(PhEt)* on the clean face has a ring that lies on the slab, and holds its Ru by only one carbon, so it's well on the way to splitting."]}, "run_times": ["a search for a fragment's layers with the learned potential PET-MAD (140 atoms): 4,876 s on 16 vCPUs (AMD EPYC).", "anneals by molecular dynamics, and relaxations with a learned potential, and not DFT (110 atoms): 48 s on one shared H100.", "relaxations with a learned potential, and not DFT (110 atoms): 1 s on one shared H100.", "rev-vdW-DF2 relaxation of a slab in our DFT code, 5 runs (110 atoms): 90 to 188 s each on 16 vCPUs (AMD EPYC).", "rev-vdW-DF2 single point on a slab in our DFT code, with a search for lower electronic states, 4 runs (110 to 139 atoms): 81 to 1,042 s each on 16 vCPUs (AMD EPYC).", "a search for a fragment's poses with the learned potential PET-MAD (129 atoms): 3,362 s on 16 vCPUs (Intel Xeon).", "a search for a step's saddles with the learned potential PET-MAD, 2 runs (129 to 139 atoms): 1,755 to 2,372 s each on 16 vCPUs (AMD EPYC).", "a search for a fragment's poses among spectators with the learned potential PET-MAD (139 atoms): 1,771 s on 16 vCPUs (Intel Xeon).", "rev-vdW-DF2 search for a saddle and its ends in our DFT code, with the learned potential PET-MAD choosing the steps (139 atoms): 1,663 s on 16 vCPUs (AMD EPYC).", "r²SCAN+rVV10 single point on a slab in our DFT code, with a search for lower electronic states, 2 runs (110 to 139 atoms): 335 to 389 s each on 16 vCPUs (AMD EPYC, Intel Xeon).", "optB88-vdW single point on a slab in our DFT code, with a search for lower electronic states, 2 runs (110 to 139 atoms): 96 to 130 s each on 16 vCPUs (AMD EPYC, Intel Xeon).", "RPBE single point on a slab in our DFT code, with a search for lower electronic states, 2 runs (110 to 139 atoms): 58 to 61 s each on 16 vCPUs (AMD EPYC).", "rev-vdW-DF2 force constants of an adsorbate by finite differences in our DFT code, 5 runs (139 atoms): 1,452 to 3,433 s each on 16 vCPUs (AMD EPYC, Intel Xeon)."]}